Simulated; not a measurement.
{"formula": "YSc2MgIn4", "space_group": "R-3m", "property": "orbital make-up of the electronic states", "method": {"name": "r²SCAN, with Löwdin's projections of the states", "program": "our DFT code", "known_error": "In our tests on 61 crystals, our DFT code and VASP agreed within 0.05 eV on a centre and 1 point on a share nine times in ten, but another choice of orbitals often changes a share by 10 to 60% of itself, and typically moves a centre by 0.1 eV, or by 0.3 for an early metal's d and 0.7 for a metal's p."}, "notes": ["Our DFT code projects the states on free atoms' orbitals, made orthogonal by Löwdin's method, and our own script averages over energy, so counts and shares are approximate.", "A shell's centre is the mean energy of the middle 80% of its filled states, over all its element's atoms, and its marks are the means around their 10% and 90% points. Its count includes its share of the bonds, so a formally empty shell has one too.", "Energies are from the Fermi level, and states are counted down to −17 eV. A shell may have gaps between its marks, so its centre is a mean and needn't be a level. Weight in a distant band can pull a mark far out, and the centre too.", "Densities of states are of both spins, and are converged to about 5%, except beside narrow peaks and in dips. Those at the Fermi level are averaged over about 0.1 eV, so beside a steep edge they take in its tail.", "The rest of the states lies in shells that aren't named, such as most elements' outer s, or in no orbital, as between the atoms. Most metals' empty p shells aren't projected on, so their neighbours' counts and shares take in part of that weight.", "The d shells of Y and Sc are wide enough to take in part of the neighbours' states, so their weight in the filled states and at the Fermi level can be too high.", "These states are calculated without spin–orbit coupling, which would split In 5p."], "values": {"filled_shells": {"Y 4d": {"electrons_per_atom": 2.3, "centre_eV": -2.09, "lower_mark_eV": -5.8, "upper_mark_eV": -0.3}, "Sc 3d": {"electrons_per_atom": 1.8, "centre_eV": -1.74, "lower_mark_eV": -5.1, "upper_mark_eV": -0.2}, "In 5s": {"electrons_per_atom": 1.3, "centre_eV": -5.91, "lower_mark_eV": -7.9, "upper_mark_eV": -2.5}, "In 5p": {"electrons_per_atom": 2.4, "centre_eV": -2.67, "lower_mark_eV": -6.2, "upper_mark_eV": -0.8}}, "states_at_the_fermi_level_per_eV_per_atom": 0.56, "mean_states_per_eV_per_atom_in_ranges_from_the_fermi_level": {"−1.5 to 0 eV": 0.49, "−0.3 to 0 eV": 0.5, "0 to 0.3 eV": 0.55, "0 to 1.5 eV": 1.11}, "shares_at_the_fermi_level_percent": {"Sc 3d": 43, "In 5p": 24, "Y 4d": 16, "In 5s": 6, "the rest": 11}, "states_at_the_fermi_level_per_eV_per_atom_of_its_element": {"Y 4d": 0.72, "Sc 3d": 0.98, "In 5s": 0.065, "In 5p": 0.27}}, "structure": {"cell": {"a": 5.059, "c": 25.498}, "sites": [["Y", "3a", 0, 0, 0], ["Sc", "6c", 0, 0, 0.2461], ["Mg", "3b", 0, 0, 0.5], ["In", "6c", 0, 0, 0.1265], ["In", "6c", 0, 0, 0.3783]], "relaxed_in": "r²SCAN", "starting_structure": "a calculated one from the Alexandria database"}, "ground_state": {"method": "r²SCAN", "program": "our DFT code", "energy_above_hull_meV_per_atom": 108, "magnetic_order": "none"}, "notes_on_the_results": {"notes": ["Within 1.5 eV of the Fermi level the density of states, per eV and atom and averaged over about 0.1 eV, is highest (1.82) at +1.15 eV. It stays above half of that from +0.43 to +1.38 eV. Within 1.5 eV of the Fermi level it is lowest (0.41) at −0.95 eV."]}, "run_times": {"this_property": ["Our DFT code, r²SCAN single point with density of states (8 atoms, 8×8×8 k-mesh, 15×15×15 k-mesh for the density of states): 48 s on 16 vCPUs (Intel Xeon)."]}}